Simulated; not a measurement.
{"formula": "Ba2PrWO6", "space_group": "C2/m", "property": "relaxed structure and formation energy", "method": {"name": "r²SCAN+U (U = 3 eV on W)", "program": "our DFT code", "known_error": "On oxides and halides with a U in our tests, it missed measured formation enthalpies by 0.03 eV per atom and volumes by 1% on average. Its competing phases and elements may have used any of our builds. Put on one zero, their energies agreed within 0.13 meV per atom in nine of ten, but about one magnetic run in fifty ended in another state."}, "notes": ["A learned potential took the relaxation's first steps, and DFT finished it. No distortion of lower symmetry was looked for, except any that an order of spins or orbitals brings, so the crystal may be unstable against one.", "The values with spin–orbit coupling rest on a further run, with no atom moved and the spins started along c. All the others leave it out.", "The hull is built from a list of measured and predicted phases of these elements, in the same method. Most of those were relaxed by a learned potential and then loosely by DFT, which in a few left the potential's cell as it was.", "The energies of the metals with a U, and of O₂, F₂ and Cl₂, each have a shift that is fitted to measured formation enthalpies.", "A label such as O1 counts that element's sites, in the structure's order.", "The formation energy is relative to bcc Ba, double hcp Pr, W's fitted energy and O₂'s fitted energy.", "Pr is calculated as trivalent, with its 4f electrons held in the core, so their moment and levels are left out. Its PAW file is pslibrary's, regenerated with an added f projector that was set by agreement with VASP.", "Holding 4f in the core leaves false steps in formation energy from one lanthanide to the next. In our tests against measurement, and relative to La₂O₃, the sesquioxides in plain r²SCAN are bound too weakly by 0.4 eV for each Pr, 0.25 for Nd and 0.1 for Sm, and too strongly by up to 0.1 for Tb to Er and 0.2 for Tm. Gd's and Lu's, with 4f in the valence, are 0.15 and 0.2 too weak on that scale. The steps are smaller in alloys. The energy above the hull mostly cancels these steps. A frozen 4f shell overstates the lanthanides' contraction. In our r²SCAN tests against measured cells, insulators' volumes were typically 2% too large with Pr or Nd and 1 to 2% too small with Dy to Tm, against 0.5% too large with Y, La or Lu. Pr's filled 4f level can really lie above the anions' bands, and narrow the gap greatly. Pr₂O₃'s measured optical gap is 3.9 eV (quoted by Boust et al., arXiv:2110.00400), while in our test HSE06 gave 5.3 with Pr's 4f shell frozen.", "Its gap is called direct or indirect in the zone of the magnetic cell, which is twice as large as the crystal's primitive cell and folds its bands.", "The formation energy isn't corrected for spin–orbit coupling.", "The gap in r²SCAN+U may be too narrow, but a U on Mo or W can also open a gap in a crystal that is really a metal.", "Its values with spin–orbit coupling are our DFT code's without it, plus the changes that VASP finds in r²SCAN+U, since our DFT code can't add it with our PAW files that hold 4f electrons in the core.", "The magnetic orders were compared without spin–orbit coupling, which is strong on W, and can change which is lowest.", "r²SCAN+U can choose the wrong magnetic order, or give one to a crystal that really has none.", "A U can give moments to a compound with one d electron that really has none, as it does the metal SrVO₃, and VO₂, whose ions really pair."], "caution": "Some of these results are doubtful; see the notes after them.", "values": {"formation_energy_eV_per_atom": -3.031, "energy_above_hull_meV_per_atom": 26, "band_gap_eV": 1.03, "gap_is_direct": false, "least_direct_gap_eV": 1.13, "density_g_per_cm3": 7.25, "volume_Å3_per_atom": 15.92, "magnetic_order_without_4f_moments": "antiferromagnetic", "kind_of_order_is_decided_in_this_method": true, "net_moment_without_4f_moments_μB_per_formula_unit": 0.0, "band_gap_with_spin_orbit_eV": 1.01, "dimensions_of_bonding": 3, "is_polar": false, "nearest_neighbours_Å": {"W–O": 1.92, "Pr–O": 2.36, "Ba–O": 2.75}, "neighbours": {"Ba": "11 O at 2.75 to 3.33 Å [1 more O at 3.43 Å]", "Pr": "6 O (4 at 2.36 and 2 at 2.38 Å) [PrO₆ octahedron]", "W": "6 O (2 at 1.92 and 4 at 2.02 Å) [WO₆ octahedron]", "O1": "1 W at 1.92 Å, 1 Pr at 2.38 Å and 3 Ba (1 at 2.75 and 2 at 3.10 Å)", "O2": "1 W at 2.02 Å, 1 Pr at 2.36 Å and 4 Ba (2 at 2.79 to 2.81 and 2 at 3.24 to 3.33 Å)"}, "shortest_distances_of_other_pairs_Å": {"Ba–W": 3.68, "Ba–Pr": 3.7}, "lowest_mixture_of_other_formulas": [{"formula": "Ba2WO5", "space_group": "Pnma", "share_of_atoms": 0.4, "formation_energy_eV_per_atom": -2.924, "structure_is_from": "the Materials Project"}, {"formula": "Ba3WO6", "space_group": "P1", "share_of_atoms": 0.333, "formation_energy_eV_per_atom": -2.936, "structure_is_by_analogy": true}, {"formula": "Pr2O3", "space_group": "Ia-3", "share_of_atoms": 0.25, "formation_energy_eV_per_atom": -3.637, "structure_is_from": "the Materials Project"}, {"formula": "W", "share_of_atoms": 0.017}], "energy_above_that_mixture_meV_per_atom": 26}, "structure": {"cell": {"a": 10.402, "b": 6.114, "c": 6.155, "beta": 125.57}, "sites": [["Ba", "4i", 0.2476, 0, 0.7387], ["Pr", "2a", 0, 0, 0], ["W", "2d", 0, 0.5, 0.5], ["O", "4i", 0.2783, 0, 0.2131], ["O", "8j", 0.036, 0.2668, 0.3072]], "relaxed_in": "r²SCAN+U (U = 3 eV on W)", "before_relaxation": {"source": "a calculated one from the Alexandria database", "space_group": "C2/m", "cell": {"a": 10.549, "b": 6.177, "c": 6.215, "beta": 125.61}, "sites": [["Ba", "4i", 0.2479, 0, 0.7393], ["Pr", "2a", 0, 0, 0], ["W", "2d", 0, 0.5, 0.5], ["O", "4i", 0.2756, 0, 0.2118], ["O", "8j", 0.0356, 0.2655, 0.3047]]}}, "notes_on_the_results": {"notes": ["Through its 11 O, Ba shares faces with 4 Ba, 3 Pr and 3 W, edges with 2 Ba, 1 Pr and 1 W, and corners with 10 Ba. Through its 6 O, Pr shares faces with 6 Ba, edges with 2 Ba, and corners with 6 W. Through its 6 O, W shares faces with 6 Ba, edges with 2 Ba, and corners with 6 Pr.", "Another structure of this formula, one from the Materials Project in space group Pn-3, lies 14 meV per atom above the crystal.", "The relaxed crystal is itself among the listed phases, one built by analogy with a form of Ba₂TbWO₆.", "The lowest calculated mixture of competing phases rests on the fitted energy of W, with which that metal's compounds are usually off by 0.1 eV for each of its atoms, and seldom by over 0.3. Alloys and other metal-rich compounds of W are left out in r²SCAN+U, and one of them might lower the mixture.", "Occupations of the d shells' natural orbitals, out of 1 for each spin, with U = 3 eV on W: W, majority 0.96, 0.39, 0.36, 0.29 × 2 and minority 0.37, 0.36, 0.26 × 2, 0.22.", "The electrons with a U may settle in several states, and this is the lowest that a search found in this cell.", "In VASP's r²SCAN+U, the gap with spin–orbit coupling is 0.91 eV, against 0.93 eV without it. VASP's runs for spin–orbit coupling didn't start from its filling of the orbitals, and with a U they may have ended in others."]}, "run_times": {"relaxation_and_ground_state": ["The learned potential PET-OMat, first guess at the structure, which DFT may not use (10 atoms): 11 s on 4 vCPUs (AMD EPYC).", "Our DFT code, r²SCAN+U single point, 7 runs: from 11 s (10 atoms, 5×5×5 k-mesh, light settings) to 27 s (20 atoms, 18 k-points, spin-polarised, light settings) on 4 vCPUs (Intel Xeon), summing to 2.3 min.", "Our DFT code, r²SCAN+U single point, 7 runs (spin-polarised): from 11 s (20 atoms, 64 k-points, light settings) to 48 s (20 atoms, 108 k-points) on 16 vCPUs (Intel Xeon), summing to 2.4 min.", "Our DFT code, r²SCAN+U search for the lowest filling of the orbitals, 2 runs (spin-polarised, light settings): 25 s (20 atoms, 8 k-points) and 85 s (10 atoms, 16 k-points) on 4 vCPUs (Intel Xeon).", "Our DFT code, r²SCAN+U relaxation (10 atoms, 5×5×5 k-mesh, spin-polarised, 8 steps): 22 s on 16 vCPUs (Intel Xeon).", "Our DFT code, r²SCAN+U single point with band energies, 2 runs (20 atoms, 108 k-points, spin-polarised): 48 s (bands at 51 k-points) and 61 s (bands at 133 k-points) on 16 vCPUs (Intel Xeon)."]}}